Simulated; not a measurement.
{"formula": "Sc5Zn3", "space_group": "P4/mmm", "property": "magnetic moments under pressure", "method": {"name": "r²SCAN, from cells of slightly less and more volume with the shape and atoms relaxed, at 0 K", "program": "dft", "known_error": "In our tests of r²SCAN on three strongly magnetic metals, the net moment's fall with pressure was within 12% of the measured one in two of them, but three times too small in YFe₂, and in 29 crystals whose d ln m/d ln V was 1 or more, another meta-GGA found no magnetic order in half, and typically differed by a factor of two in the rest."}, "notes": ["The remaining notes are on the crystal's structure and ground state.", "r²SCAN can give a metal moments that are too large, or that the real one lacks, and can choose the wrong order."], "structure": {"cell": {"a": 3.335, "c": 14.536}, "sites": [["Sc", "1a", 0, 0, 0], ["Sc", "2g", 0, 0, 0.2301], ["Sc", "2h", 0.5, 0.5, 0.3839], ["Zn", "1b", 0, 0, 0.5], ["Zn", "2h", 0.5, 0.5, 0.1163]], "relaxed_in": "r²SCAN", "starting_structure": "a calculated one from the Alexandria database"}, "values": {"log_moment_slope_with_log_volume": -0.32, "hydrostatic_bulk_modulus_GPa": 71.5}, "ground_state": {"method": "r²SCAN", "program": "dft", "energy_above_hull_meV_per_atom": 35, "magnetic_order": "antiferromagnetic"}, "notes_on_the_results": {"notes": ["With 2% less and more volume (steps of 0.02 in ln V), and the shape and atoms relaxed, in the same magnetic order, the pressure changes by +1.48 and −1.38 GPa, which is a bulk modulus of 71.5 GPa. Each 1% of volume changes a by 0.31% and c by 0.37%.", "The integral of the spin density's size, which is 0.38 μB per atom, changes by +0.66% when squeezed and by −0.64% when stretched, so d ln m/d ln V is −0.32."]}, "run_times": {"this_property": ["r²SCAN relaxation in a fixed cell, 5 runs (16 atoms, 288 k-points, spin-polarised): from 24 s (2 steps) to 41 s (3 steps) on 16 vCPUs (AMD EPYC), summing to 2.6 min."]}}